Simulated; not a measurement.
{"formula": "Ga3AlN4", "space_group": "Pm", "property": "spontaneous polarisation and its reversal", "method": {"name": "r²SCAN, by the Berry phase along a path from a relaxed non-polar structure, at 0 K", "program": "The DFT code, with our own scripts for that structure, the path, the branch and the barrier", "known_error": "No measurement tests this route's polarisation, but those of 22 ferroelectric phases were typically 28% from the measured ones in our tests."}, "notes": ["The polarisation by this route is the change from the reference, a non-polar structure halfway to the reversed crystal, on the one branch that the Berry phase follows over 7 points of a path from there to the crystal, which are interpolated and not relaxed. It is the charge that this route carries, and one that moves other atoms, or turns whole molecules, can give another size or the opposite sign.", "The components add as vectors along the cell's oblique axes, and so aren't projections.", "The reference was relaxed with its symmetry held, and is given with its own axes, origin and order of sites.", "The ideal field comes from the path's steepest slope of the energy against the polarisation, with the whole crystal turning over at once. Real crystals switch at far lower fields, by moving the walls between domains, if they don't break down first.", "The remaining notes are on the crystal's structure and ground state.", "The gap in r²SCAN is typically 20 to 30% too narrow, by our tests."], "caution": "Some of these results are doubtful; see the notes after them.", "values": {"spontaneous_polarisation_μC_per_cm2": null, "switching_barrier_upper_bound_meV_per_atom": 501, "polar_well_depth_upper_bound_meV_per_atom": null, "ideal_switching_field_upper_bound_MV_per_cm": 194, "polarisation_by_this_route_μC_per_cm2": 134, "its_components_along_the_axes_μC_per_cm2": {"a": 134, "c": -0.1}, "quanta_between_branches_μC_per_cm2": {"a": 92.5, "c": 98.6}, "shifts_along_the_polarisation_Å": {"Ga1": 0.63, "Ga2": 0.63, "Ga3": 0.63, "Al": 0.62, "N1": 0.03, "N2": 0.01, "N3": 0.01, "N4": -0.05}, "reference_band_gap_eV": 1.48, "reference_energy_above_the_crystal_meV_per_atom": 421, "reference_structure": {"space_group": "Pm-3m", "cell": {"a": 4.177}, "sites": [["Ga", "3c", 0, 0.5, 0.5], ["Al", "1a", 0, 0, 0], ["N", "1b", 0.5, 0.5, 0.5], ["N", "3d", 0.5, 0, 0]]}}, "structure": {"cell": {"a": 5.139, "b": 3.163, "c": 5.477, "beta": 90.04}, "sites": [["Ga", "1a", 0, 0, 0], ["Ga", "1a", 0.4993, 0, 0.6653], ["Ga", "1b", 0.0001, 0.5, 0.4964], ["Al", "1b", 0.4987, 0.5, 0.1642], ["N", "1a", 0.3819, 0, 0.0055], ["N", "1a", 0.879, 0, 0.6653], ["N", "1b", 0.3798, 0.5, 0.4909], ["N", "1b", 0.8675, 0.5, 0.1642]], "relaxed_in": "r²SCAN", "starting_structure": "a calculated one from the Materials Project"}, "ground_state": {"method": "r²SCAN", "program": "dft", "energy_above_hull_meV_per_atom": 4, "magnetic_order": "none"}, "notes_on_the_results": {"notes": ["The polarisation is given as this route's and not as the crystal's, since a path with a barrier of over 300 meV per atom doesn't show that a field could reverse the crystal.", "The shifts of the crystal's sites run from the reference to the crystal, and are measured from the mean of the N atoms. The largest shift in any direction is 0.79 Å, of Ga.", "The path has a hump, 58% of the way from the crystal to the reference. It may be far smaller or absent on a better path, and another route could be easier. Without the hump, the barrier would be the reference's own height.", "The path has a gap at every point that was calculated.", "The reference lies so high that it says little of how firmly the crystal is polar, and no depth is given for the polar well.", "The remaining notes are on the crystal's structure and ground state.", "An estimate puts this formula's other structure higher. It rests on a stored DFT result in the DFT code's r²SCAN."]}, "run_times": {"this_property": ["r²SCAN relaxation, 2 runs (8 atoms): 5 s (128 k-points, 5 steps) and 23 s (90 k-points, 18 steps) on 4 vCPUs (AMD EPYC).", "r²SCAN single point (8 atoms, 500 k-points): 5 s on 4 vCPUs (Intel Xeon).", "r²SCAN single point with band energies, 3 runs (8 atoms, 128 k-points): from 2 s (bands at 11 k-points) to 4 s (bands at 49 k-points) on 4 vCPUs (Intel Xeon), summing to 9 s.", "r²SCAN single point with Berry-phase polarisation (8 atoms, 11×11×11 k-mesh): 23 s on 4 vCPUs (Intel Xeon).", "r²SCAN single point with Berry-phase polarisation, 6 runs (8 atoms, 11×11×11 k-mesh): 11 to 32 s each on 16 vCPUs, summing to 1.9 min.", "Together these used 34 vCPU-minutes."]}}